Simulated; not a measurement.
{"step": "cyclo[C(CH3)(O)CHCHCHCH]* → (MeCp)* + O*", "abbreviations": {"MeCp": "methylcyclopentadienyl, C6H7"}, "face": "Ir(111)", "about": "Part of a network of reactions for the thermal atomic layer deposition of Ir on itself. The slab was cut from the crystal at rev-vdW-DF2's lattice (a = 3.859 Å), and is 11.1 Å thick, with its lowest 67% of atoms held. In rev-vdW-DF2's tests of this slab with Cl, CO and an adatom, a finer k-mesh than the energies' moved an energy of adsorption by up to 0.02 eV (1.0%), a wider cell (where the site was the same) by 0.05 eV (2.3%), and more held layers by 0.06 eV (2.9%), where the percentages are of those energies' mean size.", "method": "Plane-wave PAW DFT in our DFT code. rev-vdW-DF2 made the structures and vibrations, from starts that learned potentials proposed, and r²SCAN+rVV10, optB88-vdW and RPBE are single points on those structures. optB88-vdW is close kin to rev-vdW-DF2, so their agreement shows little, and RPBE has no dispersion, so it binds large fragments too weakly. A star marks what is adsorbed. Each fragment is alone in its cell on a clean face, where a film that grows is crowded and rough. Energies are electronic, with no zero-point energy unless they say so. The slab is Ir96, with its lowest 64 atoms held, in a cell of 1.03 nm² by 30 Å, with a dipole correction. Its k-mesh is 2×2 shifted for structures and 3×3 shifted for energies, which are extrapolated from a Gaussian smearing of 0.2 eV. Each energy had a search for lower electronic states. rev-vdW-DF2's also tested for a magnet, and the other methods have spin only where it found one. Wavenumbers are with the slab held still, so by the reduced mass the stretch of a bond to one of its atoms is too low, by up to about half where that atom is much the lighter. Reactants and products are each at their lowest found, and apart, from runs that aren't among those timed here. Atoms count as bonded within 1.22 times the sum of their covalent radii plus 0.1 Å, and hollows of different stacking aren't told apart.", "search": "The learned potential PET-MAD began 18 scans and 40 guesses with the bonds half made, and refined the lowest, which it also tried at 24 other places. Another learned potential climbed from 32 copies of the lowest tops. DFT tried 3 of the lowest paths, and a lower one may exist. Moves between sites and conformers are taken to be faster than the step. One calculator jumped between all these structures, which is the likely cause of any warning on its trajectory's energy.", "known_errors": ["Against 15 barriers of small molecules on Ru, Rh, Ir and NiAl, derived from measurements (three are those of functionals that match molecular beams, one of them RPBE), the mean absolute error was 0.41 eV (46% of the mean size) in rev-vdW-DF2, 0.50 (55%) in r²SCAN+rVV10, 0.35 (39%) in optB88-vdW and 0.16 (18%) in RPBE. On average rev-vdW-DF2 put the 7 from the gas 0.56 eV (77%) too low, the 5 splittings on the surface 0.29 eV (31%) too low and the 3 recombinations 0.28 eV (22%) too high. In rev-vdW-DF2, 29 differences between them of over 0.2 eV (0.87 on average) were 58% off, and 86% had the right sign. So rev-vdW-DF2 missed our pass mark (0.2 eV and 25%, with differences under 50% off and 85% right in sign). RPBE met it. Trends between faces are barely tested. No measured case had a halogen, a precursor or a large ligand, or was on Mo or a silicide.", "A random 162 steps were searched again on PET-MAD alone, about three times as hard and from another seed. In rev-vdW-DF2 its top was over 0.1 eV lower (about 14% of a typical barrier) in 24, and that much higher in 11. Only 10 of the lower ones were converged saddles that lead to the products, and those were at most 0.5 eV lower.", "As a test of the program alone, VASP made r²SCAN+rVV10 single points on the same structures for 1099 steps of smaller fragments without spin. Its barriers differed from our DFT code's by a mean 0.004 eV (0.6% of their mean size), and by at most 0.03."], "outcome": "The top is a saddle that was converged on DFT's forces, with a negative curvature along its mode. DFT relaxations from its two sides gave the structures before and after it. Those could stop at 0.05 eV/Å, so either may be a shelf and no true minimum.", "top_above_the_reactants_eV": {"rev-vdW-DF2": 0.9, "r²SCAN+rVV10": 0.93, "optB88-vdW": 0.9, "RPBE": 1.02, "range": "0.12 eV, 13% of their mean size (0.03 eV without RPBE)"}, "reaction_energy_eV": {"rev-vdW-DF2": -0.41, "r²SCAN+rVV10": -0.48, "optB88-vdW": -0.38, "RPBE": -0.28, "range": "0.20 eV, 52% of their mean size (0.10 eV without RPBE)", "signs": "agree"}, "rates": {"about": "By transition-state theory, at kT/h over the highest in free energy of the top and the two sides, with no tunnelling, diffusion or count of equivalent paths. Where two fragments meet, a constant is per site, and is to be multiplied by both coverages. The adsorbate's atoms vibrate harmonically on a rigid slab, with imaginary modes and those under 50 cm⁻¹ raised to that, which understates the entropy of what is loosely bound.", "°C": [200, 300, 400], "forward": {"rev-vdW-DF2_zero_point_change_to_the_top_eV": -0.05, "rev-vdW-DF2_prefactor_over_the_top_at_300_°C_per_s": "8.9e+12", "log10_rate_constant_per_s": {"rev-vdW-DF2": [3.8, 5.5, 6.6], "r²SCAN+rVV10": [3.5, 5.2, 6.4], "optB88-vdW": [3.9, 5.5, 6.7], "RPBE": [2.6, 4.4, 5.8], "range": [1.3, 1.1, 0.9], "range_without_RPBE": [0.4, 0.3, 0.3]}}, "backward": {"rev-vdW-DF2_zero_point_change_to_the_top_eV": -0.02, "rev-vdW-DF2_prefactor_over_the_top_at_300_°C_per_s": "6.5e+12", "log10_rate_constant_per_s": {"rev-vdW-DF2": [-0.9, 1.5, 3.2], "r²SCAN+rVV10": [-1.9, 0.7, 2.5], "optB88-vdW": [-0.6, 1.8, 3.5], "RPBE": [-0.7, 1.7, 3.3], "range": [1.3, 1.1, 1.0], "range_without_RPBE": [1.3, 1.1, 1.0]}}}, "in_rev-vdW-DF2": {"apart": {"cyclo[C(CH3)(O)CHCHCHCH]*": "O to 1 Ir; C to 1 Ir (×4)", "(MeCp)*": "C to 1 Ir (×5)", "O*": "O to 3 Ir"}, "along_the_path": {"before": {"eV_against_the_top_on_the_structures_mesh": -0.37, "parting_C5–O6_Å": 1.48, "bonded": "O to 2 Ir; C to 1 Ir (×4)"}, "top": {"eV_against_the_top_on_the_structures_mesh": 0.0, "parting_C5–O6_Å": 1.96, "bonded": "O to 3 Ir; C to 1 Ir (×4)"}, "after": {"eV_against_the_top_on_the_structures_mesh": -0.22, "parting_C5–O6_Å": 2.56, "bonded": "O to 3 Ir; C to 1 Ir (×4)"}}, "at_the_top": {"bonds_to_the_slab_Å": {"O6–Ir(s)": [2.02, 2.14, 2.15], "C7–Ir(s)": [2.21], "C9–Ir(s)": [2.18], "C11–Ir(s)": [2.12], "C13–Ir(s)": [2.17]}, "own_bonds_Å": {"C1–C5": 1.49, "C5–C7": 1.47, "C7–C9": 1.45, "C9–C11": 1.49, "C5–C13": 1.47, "C11–C13": 1.51}, "bader_charge_e": -0.67, "bader_charges_e": {"C1": 0.05, "C5": 0.11, "O6": -0.81, "C7": -0.09, "C9": -0.08, "C11": -0.08, "C13": -0.09}, "work_function_eV": {"clean": 5.75, "with_it": 4.31}, "d_band_centre_of_the_bonded_atoms_when_clean_eV": -2.13, "largest_move_of_a_slab_atom_Å": 0.24, "wavenumbers_cm-1": "316i 117 143 172 225 234 279 310 348 419 446 467 585 611 630 730 841 850 880 906 918 925 945 981 987 1034 1138 1201 1230 1244 1301 1343 1358 1417 1425 2921 2992 2994 3035 3038 3049 3091", "structure_Å": "C1 0.00 0.00 3.86; H2 -0.31 -0.51 4.79; H3 -0.43 1.01 3.86; H4 1.10 0.06 3.85; C5 -0.49 -0.78 2.69; O6 0.29 0.42 1.36; C7 -1.93 -0.87 2.38; H8 -2.63 -0.16 2.81; C9 -2.23 -2.26 2.16; H10 -3.17 -2.72 2.49; C11 -0.97 -3.06 2.08; H12 -0.90 -3.95 2.71; C13 0.13 -2.03 2.22; H14 1.07 -2.34 2.69; Ir(s) 0.47 -1.36 0.18; Ir(s) -1.01 1.17 0.01; Ir(s) 1.82 1.12 0.04; Ir(s) -2.37 -1.23 0.24; Ir(s) -0.95 -3.66 0.05"}}, "run_times": ["a search for a fragment's poses with the learned potential PET-MAD (110 atoms): 930 s on 16 vCPUs (AMD EPYC).", "a search for a step's saddles with the learned potential PET-MAD (110 atoms): 1,225 s on 16 vCPUs (AMD EPYC).", "rev-vdW-DF2 search for a saddle and its ends in our DFT code, with the learned potential PET-MAD choosing the steps (110 atoms): 1,280 s on 16 vCPUs (AMD EPYC).", "rev-vdW-DF2 relaxation of a slab in our DFT code (96 atoms): 58 s on 16 vCPUs (AMD EPYC).", "rev-vdW-DF2 single point on a slab in our DFT code, with a search for lower electronic states, 3 runs (96 to 110 atoms): 37 to 642 s each on 16 vCPUs (AMD EPYC).", "r²SCAN+rVV10 single point on a slab in our DFT code, with a search for lower electronic states, 2 runs (96 to 110 atoms): 276 to 406 s each on 16 vCPUs (AMD EPYC).", "optB88-vdW single point on a slab in our DFT code, with a search for lower electronic states, 2 runs (96 to 110 atoms): 70 to 137 s each on 16 vCPUs (AMD EPYC).", "RPBE single point on a slab in our DFT code, with a search for lower electronic states, 2 runs (96 to 110 atoms): 52 to 86 s each on 16 vCPUs (AMD EPYC).", "searches for saddles and their ends with a learned potential, and not DFT (110 atoms): 20 s on one shared H100.", "rev-vdW-DF2 force constants of an adsorbate by finite differences in our DFT code, 3 runs (110 atoms): 703 to 994 s each on 16 vCPUs (AMD EPYC)."]}